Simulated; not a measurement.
{"formula": "HgIn", "space_group": "R-3m", "property": "surface energy and work function", "of": {"face": "(0 0 0 1)", "terminations": ["In, with Hg at 2.16 Å beneath it as cut", "Hg, with In at 2.16 Å beneath it as cut"]}, "method": {"name": "r²SCAN on a slab", "program": "dft", "known_error": "In our r²SCAN tests, work functions were 0.2 eV too low on average and up to 0.7 (37 faces of 16 crystals), and five elements' mean surface energies within 21% of measurement; compounds' are untested."}, "notes": ["The surface stress is rough: in our test on one face of a metal, it went from 0.8 to 1.9 N/m with the mesh and the thickness.", "The cut breaks 25.1 Hg–In (3.04 Å) bonds per nm², for the two new faces together.", "The slab's two sides differ, so its energy and stress are their means, and any pair of numbers is in the order of the terminations.", "The slab is bare and stoichiometric. A learned potential (PET-OMat) chose its cut and starting positions, from which r²SCAN relaxed it, with its middle held. A reconstruction may have been missed, and no other thickness was tried.", "The values leave out spin–orbit coupling."], "caution": "Some of these results are doubtful; see the notes after them.", "values": {"mean_surface_energy_J_per_m2": 0.53, "work_function_eV": [4.01, 4.32], "mean_tensile_surface_stress_averaged_over_directions_N_per_m": 0.7, "outer_atoms_move_out_from_slab_middle_A": [{"In": 0.06}, {"Hg": 0.21}]}, "structure": {"cell": {"a": 3.714, "c": 12.943}, "sites": [["Hg", "3a", 0, 0, 0], ["In", "3b", 0, 0, 0.5]], "relaxed_in": "r²SCAN", "starting_structure": "a measured one from the Crystallography Open Database", "slab": {"atoms": 8, "thickness_A": 17.3, "surface_cell": {"a": 3.71, "b": 3.71, "gamma": 120.0}}}, "ground_state": {"method": "r²SCAN", "program": "dft", "energy_above_hull_meV_per_atom": 0, "magnetic_order": "none"}, "notes_on_the_results": {"notes": ["Another cut of this face, which the learned potential puts about as low or lower, wasn't calculated to the end or failed a check.", "The remaining notes are on the crystal's structure and ground state.", "Its volume ends 6% larger than in the measured structure from which it began, which is beyond the usual error."]}, "run_times": {"this_property": ["The learned potential PET-OMat, first guess at the structure, which DFT may not use (2 atoms): 8 s on 4 vCPUs (AMD EPYC).", "The learned potential PET-OMat, screening and relaxations of candidate slabs, 3 runs (at most 112 atoms): from 24 s (1 face) to 2.7 min (12 faces) on 16 vCPUs (AMD EPYC), summing to 3.6 min.", "r²SCAN relaxation in a fixed cell, 4 runs (cell with vacuum): from 13 s (10 atoms, 100 k-points, 4 steps) to 33 s (16 atoms, 60 k-points, 11 steps) on 16 vCPUs (AMD EPYC), summing to 99 s.", "r²SCAN relaxation in a fixed cell (8 atoms, 100 k-points, cell with vacuum, 4 steps): 34 s on 4 vCPUs (Intel Xeon).", "r²SCAN single point, 5 runs: from 14 s (10 atoms, 225 k-points, cell with vacuum) to 22 s (20 atoms, 105 k-points, cell with vacuum) on 16 vCPUs (AMD EPYC), summing to 86 s.", "r²SCAN single point, 5 runs: from 36 s (8 atoms, 225 k-points, cell with vacuum) to 1.7 min (4 atoms, 2,205 k-points) on 4 vCPUs (Intel Xeon), summing to 5.5 min.", "Together these used 2.2 vCPU-hours.", "These runs were for 5 cuts of its faces together."]}}